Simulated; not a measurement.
{"formula": "KCa2PuBr8", "space_group": "P2/m", "property": "band gap", "method": {"name": "HSE06, without phonons or spin–orbit coupling", "program": "dft", "known_error": "We have no test on such magnets, and in our tests on four magnetic dioxides of actinides HSE06 missed the measured gap by 0.3 eV on average."}, "notes": ["The least direct gap is taken within one spin.", "Spin–orbit coupling, which is left out, splits a partly filled f shell, and may change this gap markedly.", "Coordinates of k are in the reciprocal axes of the conventional cell.", "The remaining notes are on the crystal's structure and ground state.", "A partly filled 5f shell has several states in r²SCAN, and a calculation can end in one that is up to 0.1 eV per atom above the lowest, with another gap and another ranking of the magnetic orders.", "r²SCAN puts the filled 5f levels of plutonium too high and the empty ones too low, so the real gap may be much wider than r²SCAN's, as it was by 1.5 to 2 eV in our tests of three dioxides.", "r²SCAN+rVV10 can choose the wrong magnetic order, or give one to a crystal that really has none."], "caution": "The crystal's structure or ground state is in some doubt; see the notes after the results.", "values": {"band_gap_eV": 3.38, "gap_type": "indirect", "valence_top_at": "Γ", "conduction_bottom_at": "zone-boundary point k = (0.5, 0, 0)", "least_direct_gap_eV": 3.42, "least_direct_gap_at": "Γ", "band_gap_with_spin_orbit_eV": null}, "structure": {"cell": {"a": 6.618, "b": 8.932, "c": 6.961, "beta": 90.26}, "sites": [["K", "1a", 0, 0, 0], ["Ca", "2l", 0.5, 0.2434, 0.5], ["Pu", "1b", 0, 0.5, 0], ["Br", "2m", 0.2624, 0, 0.6325], ["Br", "2n", 0.2558, 0.5, 0.6574], ["Br", "4o", 0.2551, 0.2723, 0.1573]], "relaxed_in": "r²SCAN+rVV10", "starting_structure": "a calculated one from the Alexandria database"}, "ground_state": {"method": "r²SCAN+rVV10", "program": "dft", "energy_above_hull_meV_per_atom": 60, "band_gap_eV": 1.1, "band_gap_with_spin_orbit_eV": 0.92, "magnetic_order": "ferromagnetic", "kind_of_order_is_decided_in_this_method": false}, "notes_on_the_results": {"notes": ["Both edges belong to the majority spin.", "HSE06 was started in more than one way, since it can stay in whichever state of an open shell it begins with.", "The run that is given began from a filling of the orbitals that a search in PBEsol+U had found, with a U on the d or f orbitals in its semilocal first stage alone.", "It ends 2.9 meV per atom below the state that HSE06 reaches from r²SCAN+rVV10's moments alone, on the same structure.", "HSE06 with spin–orbit coupling isn't set up here for magnets. The change that the coupling makes in r²SCAN+rVV10 would leave a gap of 3.20 eV, but what it does to this partly filled shell there needn't hold in HSE06.", "The remaining notes are on the crystal's structure and ground state.", "The ground state's moments on plutonium are the spins alone, without the orbital moments that spin–orbit coupling brings. The real moments on plutonium, and their order, may be quite different, or they may vanish.", "The magnetic order is undecided, since the lowest states are too close to rank with confidence."]}, "run_times": {"this_property": ["HSE06 single point with band energies, 2 runs (12 atoms, 24 k-points, bands at 5 k-points, spin-polarised): 7.0 to 8.2 min each on 16 vCPUs (Intel Xeon).", "PBEsol+U single point, 2 runs (12 atoms, 8 k-points, spin-polarised): 13 s to 2.1 min each on 4 vCPUs (Intel Xeon).", "PBEsol+U search for the lowest filling of the orbitals (12 atoms, 8 k-points, spin-polarised, light settings): 2.1 min on 4 vCPUs (Intel Xeon).", "Together these used 4.3 vCPU-hours."]}}